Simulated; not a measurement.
{"formula": "BaYAuSe2S", "space_group": "Cmcm", "property": "relaxed structure and formation energy", "method": {"name": "r²SCAN+rVV10", "program": "dft", "known_error": "On compounds with a large volume per atom in our tests, it missed measured formation enthalpies by 0.06 eV per atom and volumes by 1.7% on average. Its competing phases and elements may have used any of our builds. Put on one zero, their energies agreed within 0.13 meV per atom in nine of ten, but about one magnetic run in fifty ended in another state."}, "notes": ["A learned potential took the relaxation's first steps, and DFT finished it. No distortion of lower symmetry was looked for, except any that an order of spins or orbitals brings, so the crystal may be unstable against one.", "The values with spin–orbit coupling rest on a further run, with no atom moved. All the others leave it out.", "The hull is built from a list of measured and predicted phases of these elements, in the same method. Most of those were relaxed by a learned potential and then loosely by DFT, which in a few left the potential's cell as it was.", "In our tests the cohesive energies of 22 transition metals missed by 0.4 eV per atom on average, and a compound carries its elements' errors in proportion.", "Our list of phases has no other structure of this formula, so none was compared.", "The gap in r²SCAN+rVV10 is typically 20 to 30% too narrow, by our tests."], "values": {"formation_energy_eV_per_atom": -1.796, "energy_above_hull_meV_per_atom": 28, "cohesive_energy_eV_per_atom": 4.94, "band_gap_eV": 1.5, "gap_is_direct": false, "least_direct_gap_eV": 1.82, "density_g_per_cm3": 6.71, "volume_Å3_per_atom": 25.3, "magnetic_order": "none", "formation_energy_with_spin_orbit_eV_per_atom": -1.793, "band_gap_with_spin_orbit_eV": 1.47, "least_direct_gap_with_spin_orbit_eV": 1.78, "dimensions_of_bonding": 3, "is_polar": false, "nearest_neighbours_Å": {"Au–S": 2.55, "Au–Se": 2.59, "Y–S": 2.8, "Ba–S": 3.14}, "neighbours": {"Ba": "2 S at 3.14 Å and 6 Se (4 at 3.38 and 2 at 3.43 Å)", "Y": "2 S at 2.80 Å, 4 Se at 2.91 Å and 4 Au at 3.37 Å [YS₂Se₄ octahedron, angles 85 to 95°]", "Au": "2 S at 2.55 Å, 2 Se at 2.59 Å and 4 Y at 3.37 Å [AuS₂Se₂ tetrahedron]", "Se": "1 Au at 2.59 Å, 2 Y at 2.91 Å and 3 Ba (2 at 3.38 and 1 at 3.43 Å)", "S": "2 Au at 2.55 Å, 2 Y at 2.80 Å and 2 Ba at 3.14 Å"}, "shortest_distances_of_other_pairs_Å": {"Ba–Au": 3.78}, "lowest_mixture_of_other_formulas": [{"formula": "BaY2S4", "space_group": "Pnma", "share_of_atoms": 0.292, "formation_energy_eV_per_atom": -2.511, "structure_is_from": "the Materials Project"}, {"formula": "BaY2Se4", "space_group": "Pnma", "share_of_atoms": 0.292, "formation_energy_eV_per_atom": -2.323, "structure_is_from": "the Materials Project"}, {"formula": "AuSe", "space_group": "C2/m", "share_of_atoms": 0.167, "formation_energy_eV_per_atom": -0.088, "structure_is_from": "the Materials Project"}, {"formula": "BaSe", "space_group": "Fm-3m", "share_of_atoms": 0.167, "formation_energy_eV_per_atom": -2.395, "structure_is_from": "the Materials Project"}, {"formula": "Au", "share_of_atoms": 0.083}], "energy_above_that_mixture_meV_per_atom": 28}, "structure": {"cell": {"a": 4.178, "b": 13.93, "c": 10.431}, "sites": [["Ba", "4c", 0, 0.2577, 0.25], ["Y", "4a", 0, 0, 0], ["Au", "4c", 0, 0.5316, 0.25], ["Se", "8f", 0, 0.3593, 0.5491], ["S", "4c", 0, 0.9264, 0.25]], "relaxed_in": "r²SCAN+rVV10", "before_relaxation": {"source": "a calculated one from the Open Quantum Materials Database", "space_group": "Cmcm", "cell": {"a": 4.223, "b": 14.138, "c": 10.544}, "sites": [["Ba", "4c", 0, 0.2575, 0.25], ["Y", "4a", 0, 0, 0], ["Au", "4c", 0, 0.5313, 0.25], ["Se", "8f", 0, 0.3602, 0.5488], ["S", "4c", 0, 0.9264, 0.25]]}}, "notes_on_the_results": {"notes": ["Through its 6 Se and 2 S, Ba shares faces with 2 Ba, edges with 4 Ba, 6 Y and 3 Au, and corners with 4 Y and 4 Au. Through its 4 Se and 2 S, Y shares edges with 6 Ba, 2 Y and 4 Au, and corners with 4 Ba and 2 Y (Y–S–Y 137°). Through its 2 Se and 2 S, Au shares edges with 3 Ba and 4 Y, and corners with 4 Ba and 2 Au (Au–S–Au 110°).", "The formation energy is relative to bcc Ba, hcp Y (ferromagnetic in r²SCAN+rVV10, unlike the real metal; the moments lower that metal by about 40 meV per Y atom), fcc Au, trigonal Se and orthorhombic S₈.", "No moments survive from a start with parallel spins.", "The band gap is indirect, from Γ to the zone-boundary point k = (0, 1, 0). The least direct gap lies at Γ. Here k is in the reciprocal axes of the conventional cell."]}, "run_times": {"relaxation_and_ground_state": ["The learned potential PET-MAD, first guess at the structure, which DFT may not use (12 atoms): 17 s on 4 vCPUs (AMD EPYC).", "r²SCAN+rVV10 single point, 3 runs (12 atoms): from 13 s (24 k-points) to 23 s (48 k-points, spin-polarised) on 4 vCPUs (AMD EPYC), summing to 55 s.", "r²SCAN+rVV10 relaxation (12 atoms, 48 k-points, 6 steps): 12 s on 16 vCPUs (AMD EPYC).", "r²SCAN+rVV10 single point with band energies (12 atoms, 48 k-points, bands at 52 k-points): 10 s on 16 vCPUs (AMD EPYC).", "r²SCAN+rVV10 single point with band energies (12 atoms, 48 k-points, bands at 8 k-points): 11 s on 4 vCPUs (AMD EPYC).", "r²SCAN+rVV10+SOC single point with band energies (12 atoms, 24 k-points, bands at 9 k-points): 14 s on 16 vCPUs (AMD EPYC).", "Together these used 15 vCPU-minutes."]}}